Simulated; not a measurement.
{"formula": "Th4Pd10In21", "space_group": "C2/m", "property": "orbital make-up of the electronic states", "method": {"name": "r²SCAN, with Löwdin's projections of the states", "program": "our DFT code", "known_error": "In our tests on 61 crystals, our DFT code and VASP agreed within 0.05 eV on a centre and 1 point on a share nine times in ten, but another choice of orbitals often changes a share by 10 to 60% of itself, and typically moves a centre by 0.1 eV, or by 0.3 for an early metal's d and 0.7 for a metal's p."}, "notes": ["Our DFT code projects the states on free atoms' orbitals, made orthogonal by Löwdin's method, and our own script averages over energy, so counts and shares are approximate.", "A shell's centre is the mean energy of the middle 80% of its filled states, over all its element's atoms, and its marks are the means around their 10% and 90% points. Its count includes its share of the bonds, so a formally empty shell has one too.", "Energies are from the Fermi level, and states are counted down to −12 eV, or −17 for Th 6d, In 5s and In 5p. A shell may have gaps between its marks, so its centre is a mean and needn't be a level. Weight in a distant band can pull a mark far out, and the centre too.", "Densities of states are of both spins, and are converged to about 5%, except beside narrow peaks and in dips. Those at the Fermi level are averaged over about 0.1 eV, so beside a steep edge they take in its tail.", "The rest of the states lies in shells that aren't named, such as most elements' outer s, or in no orbital, as between the atoms. Most metals' empty p shells aren't projected on, so their neighbours' counts and shares take in part of that weight.", "The d shell of Th is wide enough to take in part of the neighbours' states, so its weight in the filled states and at the Fermi level can be too high.", "The f shell of Th is empty in the free atom, so its count is mixed in from other states, and its weight in the filled states and at the Fermi level depends much on the projection.", "These states are calculated without spin–orbit coupling, which would split In 5p, Th 5f and Th 6d."], "values": {"filled_shells": {"Th 6d": {"electrons_per_atom": 2.9, "centre_eV": -2.69, "lower_mark_eV": -6.4, "upper_mark_eV": -0.5}, "Th 5f": {"electrons_per_atom": 0.5, "centre_eV": -1.71, "lower_mark_eV": -4.4, "upper_mark_eV": -0.3}, "Pd 4d": {"electrons_per_atom": 9.3, "centre_eV": -3.54, "lower_mark_eV": -4.8, "upper_mark_eV": -2.3}, "In 5s": {"electrons_per_atom": 1.1, "centre_eV": -5.96, "lower_mark_eV": -8.7, "upper_mark_eV": -1.8}, "In 5p": {"electrons_per_atom": 2.0, "centre_eV": -3.37, "lower_mark_eV": -7.4, "upper_mark_eV": -0.8}}, "states_at_the_fermi_level_per_eV_per_atom": 0.29, "mean_states_per_eV_per_atom_in_ranges_from_the_fermi_level": {"−1.5 to 0 eV": 0.42, "−0.3 to 0 eV": 0.3, "0 to 0.3 eV": 0.3, "0 to 1.5 eV": 0.62}, "shares_at_the_fermi_level_percent": {"In 5p": 40, "Th 6d": 23, "Pd 4d": 15, "In 5s": 10, "Th 5f": 8, "the rest": 5}, "states_at_the_fermi_level_per_eV_per_atom_of_its_element": {"Th 6d": 0.58, "Th 5f": 0.21, "Pd 4d": 0.15, "In 5s": 0.046, "In 5p": 0.19}}, "structure": {"cell": {"a": 23.224, "b": 4.514, "c": 17.449, "beta": 124.66}, "sites": [["Th", "4i", 0.2703, 0, 0.6712], ["Th", "4i", 0.3789, 0, 0.1708], ["Pd", "4i", 0.0095, 0, 0.6906], ["Pd", "4i", 0.1555, 0, 0.3865], ["Pd", "4i", 0.2488, 0, 0.8838], ["Pd", "4i", 0.3612, 0, 0.3951], ["Pd", "4i", 0.4763, 0, 0.89], ["In", "2a", 0, 0, 0], ["In", "4i", 0.0424, 0, 0.8696], ["In", "4i", 0.0994, 0, 0.4926], ["In", "4i", 0.1141, 0, 0.2027], ["In", "4i", 0.1312, 0, 0.695], ["In", "4i", 0.2013, 0, 0.0005], ["In", "4i", 0.2478, 0, 0.2055], ["In", "4i", 0.3009, 0, 0.4986], ["In", "4i", 0.3838, 0, 0.9465], ["In", "4i", 0.4374, 0, 0.7049], ["In", "4i", 0.4891, 0, 0.4079]], "relaxed_in": "r²SCAN", "starting_structure": "a calculated one from the Open Quantum Materials Database"}, "ground_state": {"method": "r²SCAN", "program": "our DFT code", "energy_above_hull_meV_per_atom": 3, "magnetic_order": "none"}, "notes_on_the_results": {"notes": ["Within 1.5 eV of the Fermi level the density of states, per eV and atom and averaged over about 0.1 eV, is highest (1.57) at the upper end of that range. Within 1.5 eV of the Fermi level it is lowest (0.28) at +0.05 eV."]}, "run_times": {"this_property": ["Our DFT code, r²SCAN single point with density of states (35 atoms, 8×8×8 k-mesh, 15×15×15 k-mesh for the density of states): 70 min on 16 vCPUs (Intel Xeon)."]}}